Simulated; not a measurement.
{"material": "amorphous Si₅₃Al₄₇ oxynitride with 25% N", "nominal_atomic_percent": {"Al": 18.3, "N": 15.27, "O": 45.8, "Si": 20.63}, "how_its_cells_were_made": "The learned potential PET-MAD-S 1.6 cooled 6 melts of about 101 atoms (starting temperature 3600 to 4300 K) at 80 to 94 K/ps, with its pressure corrected to DFT's, to 45% of their starting temperature, and then to 300 K in a few ps. VASP, in r²SCAN+rVV10 without spin, then relaxed each glass's atoms and volume at 0 K. Springs kept the hot anions from pairing. So fast a quench leaves more disorder than a real glass has, and the composition may really crystallise or unmix.", "cell": "Number 1 of 6. One cell's values scatter about the glass's.", "atoms_in_the_cell": {"Al": 19, "N": 15, "O": 46, "Si": 20}, "structure": {"method": "A learned potential's quench, last relaxed in r²SCAN+rVV10 by our DFT code.", "cubic_cell_side_angstrom": 10.424, "positions_angstrom": {"Al": [[3.64, 1.6, 8.38], [8.49, 0.13, 3.49], [5.68, 4.91, 2.15], [3.55, 4.02, 4.34], [5.0, 6.54, 4.71], [0.86, 9.13, 0.33], [5.4, 9.69, 3.52], [9.96, 4.73, 7.78], [7.04, 7.93, 7.28], [0.74, 1.95, 7.59], [8.1, 3.4, 0.89], [3.97, 0.04, 0.66], [1.81, 1.36, 4.79], [2.98, 7.52, 10.3], [2.68, 5.22, 1.66], [1.74, 6.34, 5.43], [0.88, 9.18, 3.83], [7.01, 9.39, 1.39], [9.51, 8.24, 5.64]], "N": [[4.02, 4.71, 2.77], [5.95, 9.37, 7.72], [6.91, 3.56, 2.24], [4.6, 2.4, 6.97], [9.76, 9.66, 9.78], [7.14, 6.68, 8.83], [1.98, 4.61, 4.95], [0.56, 8.91, 7.4], [5.64, 4.75, 8.34], [4.95, 10.4, 5.2], [8.58, 1.97, 10.22], [8.4, 3.75, 8.03], [2.14, 0.82, 7.72], [9.55, 1.1, 7.76], [0.97, 5.68, 2.27]], "O": [[1.65, 10.14, 5.34], [5.26, 9.98, 1.74], [3.14, 1.21, 1.56], [3.35, 8.92, 6.9], [6.38, 6.04, 3.66], [8.16, 6.99, 5.55], [5.39, 5.63, 0.53], [2.47, 5.2, 10.27], [8.64, 0.01, 1.7], [9.61, 9.58, 4.43], [3.18, 6.9, 4.49], [3.03, 2.7, 9.57], [9.9, 6.4, 8.28], [8.22, 1.74, 3.94], [4.28, 7.23, 9.2], [5.57, 7.67, 6.02], [9.66, 3.92, 1.25], [1.32, 7.62, 9.67], [1.6, 3.18, 1.88], [6.87, 1.43, 8.27], [3.16, 7.04, 1.6], [0.77, 2.38, 5.83], [8.98, 6.45, 3.13], [10.1, 4.85, 6.08], [1.07, 0.96, 3.26], [1.81, 6.62, 7.16], [2.71, 9.28, 0.25], [7.11, 9.5, 3.3], [4.69, 4.87, 5.64], [3.39, 2.17, 4.61], [8.57, 8.9, 7.15], [0.6, 0.76, 0.81], [7.16, 7.66, 1.02], [0.59, 7.6, 4.84], [4.65, 0.57, 9.47], [7.73, 4.93, 10.3], [2.51, 9.1, 3.14], [5.88, 2.57, 4.57], [0.31, 8.39, 2.01], [0.85, 3.64, 8.45], [7.88, 4.35, 4.67], [10.23, 3.56, 3.75], [4.89, 8.01, 3.41], [9.47, 6.71, 0.53], [6.98, 9.97, 10.15], [3.16, 4.55, 7.77]], "Si": [[1.98, 9.79, 6.91], [2.39, 4.08, 9.1], [4.82, 1.68, 5.43], [6.18, 0.1, 8.9], [0.54, 3.89, 5.15], [5.37, 6.11, 9.43], [9.65, 9.84, 8.1], [7.31, 4.85, 8.65], [0.32, 4.13, 2.34], [7.94, 6.68, 0.05], [7.28, 3.04, 3.82], [9.36, 0.58, 0.34], [4.59, 4.11, 7.14], [7.92, 5.93, 4.26], [3.33, 7.76, 3.07], [1.64, 1.54, 1.84], [8.35, 2.07, 8.53], [10.16, 6.81, 2.03], [4.89, 9.18, 6.45], [0.79, 7.33, 8.14]]}}, "density": {"method": "The volume that VASP's r²SCAN+rVV10 gave after the learned potential's quench.", "known_error": "It was 4% from the measured density (root mean square) in 45 oxide glasses and dense films.", "g_per_cm3": 2.96}, "thermal_conductivity": {"method": "Calculated by the harmonic theory of Allen and Feldman, in r²SCAN+rVV10 without spin, by our plane-wave PAW DFT code. That relaxed the cell's atoms again at its volume, to 0.003 eV/Å, and found its force constants by perturbation theory, at 500 eV and Γ. They were interpolated to 4×4×4 wavevectors, with the long-ranged forces of the Born charges. A mode's diffusivity sums its couplings to the others by the heat flux, and we gave that sum's delta function a Gaussian's standard deviation of 1.6 meV, which is four spacings of the lower half of the modes. The modes have Bose–Einstein statistics, and the structure is frozen at every temperature. Anharmonicity, the long free paths of sound waves, any electrons' heat and a film's interfaces are left out.", "known_error": "It usually reads low, and it failed its check on films. For about 55 bulk oxide glasses at room temperature, it gave a median 0.8 of the measured value, and 0.65 to 1.1 for eight in ten. About a quarter of those were measured as diffusivities, which we multiplied by our own heat capacities. For 19 oxide and nitride films the median was 0.8 too, but that range was 0.5 to 1.6, and it predicted the changes between one laboratory's films no better than assuming none. In–Zn and In–Ga–Zn oxides read 0.45 to 0.75, and no oxide of Hf or Zr could be checked. Other temperatures are nearly unchecked, and the cold values can be much lower still, as Si₃N₄'s was at 100 K.", "at_300_k_w_per_m_k": 1.28, "along_x_y_and_z_at_300_k_w_per_m_k": [1.39, 1.27, 1.19], "by_temperature_w_per_m_k": {"100 K": 0.516, "150 K": 0.803, "200 K": 1.02, "250 K": 1.17, "300 K": 1.28, "400 K": 1.43, "500 K": 1.52, "600 K": 1.58}}, "dielectric_response": {"method": "Perturbation theory in r²SCAN+rVV10 by our DFT code, on a shifted 2×2×2 mesh, with the ions' part from the harmonic modes at Γ. One soft mode can dominate that part in a cell.", "known_error": "These weren't themselves checked against measurements. In 356 oxide cells both constants were a median 2% above those of a method in VASP, whose static constant erred by about 25% against measured oxides. That one was 1.6 to 1.8 times too high for five of nine films with much La or Zr, and only 0.4 to 0.6 of the four highest measured constants, those of Nb₂O₅, SrTa₂O₆, LaLuO₃ and a bismuth borate.", "electronic_dielectric_constant": 2.98, "static_dielectric_constant": 7.56, "mean_born_charges_e": {"Al": 2.82, "N": -2.15, "O": -1.84, "Si": 3.17}}, "run_times": ["r²SCAN+rVV10 relaxation, perturbation theory with a field and Allen–Feldman sums in our DFT code (100 atoms): 347 s on 16 vCPUs (AMD EPYC)."]}